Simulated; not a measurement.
{"formula": "ScPuSe2", "space_group": "R-3m", "property": "relaxed structure and formation energy", "method": {"name": "r²SCAN", "program": "dft", "known_error": "On compounds of Pa to Cm in our tests, with or without rVV10, it missed over 50 measured formation enthalpies by 0.07 to 0.08 eV per atom and 147 volumes by 2.2% on average."}, "notes": ["A learned potential took the relaxation's first steps, and DFT finished it. No distortion of lower symmetry was looked for, except any that an order of spins or orbitals brings, so the crystal may be unstable against one.", "The values with spin–orbit coupling rest on a further run, with no atom moved and the spins started along c. All the others leave it out. With Pa to Cm we haven't tested the coupling's effect on the formation energy against measurement, and it can differ much between functionals and between programs.", "The hull is built from a list of measured and predicted phases of these elements, in the same method. Most of those were relaxed by a learned potential and then loosely by DFT, which in a few left the potential's cell as it was.", "In our tests the cohesive energies of 22 transition metals missed by 0.4 eV per atom on average, and a compound carries its elements' errors in proportion.", "In our tests the cohesive energies of Th to Cm missed by up to 1 eV per atom.", "The density takes Pu's mass number as 244.", "The states at the Fermi level are averaged over about 0.1 eV.", "Our list of phases has no other structure of this formula, so none was compared.", "A partly filled 5f shell has several states in r²SCAN, and a calculation can end in one that is up to 0.1 eV per atom above the lowest, with another gap and another ranking of the magnetic orders. In our tests, r²SCAN's volumes for metals with moments on plutonium ran from 6% too small to 10% too large.", "The moments on plutonium are the spins alone, without the orbital moment, which opposes the spin and is usually as large or larger. The real moments on plutonium, and their order, may be quite different, and in many such metals they vanish. With five 5f electrons plutonium's real moment is about 1 μB at most, and with six it is zero, so a larger spin here doesn't mean a larger real moment.", "Plutonium has no stable isotope, so this crystal is radioactive.", "DFT can miss strong correlation in the 5f bands of plutonium, so the real states at the Fermi level may be quite different.", "r²SCAN can give a metal moments that are too large, or that the real one lacks, and can choose the wrong order."], "structure": {"cell": {"a": 3.929, "c": 20.519}, "sites": [["Sc", "3a", 0, 0, 0], ["Pu", "3b", 0, 0, 0.5], ["Se", "6c", 0, 0, 0.2586]], "relaxed_in": "r²SCAN", "before_relaxation": {"source": "a calculated one from the Alexandria database", "space_group": "R-3m", "cell": {"a": 3.969, "c": 19.971}, "sites": [["Sc", "3a", 0, 0, 0], ["Pu", "3b", 0, 0, 0.5], ["Se", "6c", 0, 0, 0.2567]]}}, "values": {"formation_energy_eV_per_atom": -1.886, "energy_above_hull_meV_per_atom": 2, "cohesive_energy_eV_per_atom": 4.97, "band_gap_eV": 0.0, "states_at_fermi_level_per_eV_per_atom": 0.93, "unenhanced_sommerfeld_coefficient_mJ_per_K2_per_mol_of_atoms": 2.19, "density_g_per_cm3": 8.12, "volume_Å3_per_atom": 22.86, "magnetic_order": "ferromagnetic", "kind_of_order_is_decided_in_this_method": true, "net_moment_μB_per_formula_unit": 5.68, "formation_energy_with_spin_orbit_eV_per_atom": -1.848, "band_gap_with_spin_orbit_eV": 0.0, "states_at_fermi_level_with_spin_orbit_per_eV_per_atom": 0.93, "dimensions_of_bonding": 3, "is_polar": false, "nearest_neighbours_Å": {"Sc–Se": 2.74, "Pu–Se": 2.95}, "neighbours": {"Sc": "6 Se at 2.74 Å [ScSe₆ octahedron]", "Pu": "6 Se at 2.95 Å [PuSe₆ octahedron, angles 84 to 96°]", "Se": "3 Sc at 2.74 Å and 3 Pu at 2.95 Å"}, "shortest_distances_of_other_pairs_Å": {"Sc–Sc": 3.93, "Pu–Pu": 3.93}, "lowest_mixture_of_other_formulas": [{"formula": "PuSe", "space_group": "R-3m", "share_of_atoms": 0.5, "formation_energy_eV_per_atom": -1.94, "structure_is_from": "the Materials Project"}, {"formula": "ScSe", "space_group": "P6_3/mmc", "share_of_atoms": 0.5, "formation_energy_eV_per_atom": -1.836, "structure_is_by_analogy": true}], "energy_above_that_mixture_meV_per_atom": 2}, "notes_on_the_results": {"notes": ["Through its 6 Se, Sc shares edges with 6 Sc and 6 Pu, and corners with 6 Pu. Through its 6 Se, Pu shares edges with 6 Sc and 6 Pu, and corners with 6 Sc.", "The formation energy is relative to hcp Sc (ferromagnetic in r²SCAN, unlike the real metal; the moments lower that metal by about 40 meV per Sc atom), distorted δ-Pu (not its usual form, antiferromagnetic in r²SCAN, unlike the real metal) and trigonal Se.", "The ScSe in the mixture lies 33 meV per atom below a measured form, which is in space group Fm-3m (COD 1537916)."]}, "run_times": {"relaxation_and_ground_state": ["The learned potential PET-OMat, first guess at the structure, which DFT may not use (4 atoms): 10 s on 4 vCPUs (AMD EPYC).", "r²SCAN single point, 14 runs (spin-polarised): from 11 s (4 atoms, 200 k-points, light settings) to 3.3 min (16 atoms, 100 k-points, light settings) on 4 vCPUs (Intel Xeon), summing to 13 min.", "r²SCAN single point, 3 runs (spin-polarised): from 8 s (8 atoms, 675 k-points) to 4.1 min (16 atoms, 676 k-points) on 16 vCPUs, summing to 5.7 min.", "r²SCAN relaxation (4 atoms, 500 k-points, spin-polarised, 8 steps): 2.2 min on 4 vCPUs (Intel Xeon).", "r²SCAN relaxation, 4 runs (spin-polarised): from 71 s (8 atoms, 256 k-points, 6 steps) to 3.5 min (8 atoms, 240 k-points, 6 steps) on 16 vCPUs (Intel Xeon), summing to 9.1 min.", "r²SCAN single point with band energies (4 atoms, 2,704 k-points, bands at 266 k-points, spin-polarised): 44 s on 16 vCPUs (Intel Xeon).", "r²SCAN single point with density of states (4 atoms, 1,728 k-points, spin-polarised): 16 s on 16 vCPUs (AMD EPYC).", "r²SCAN+SOC single point with density of states (4 atoms, 1,728 k-points): 2.6 min on 16 vCPUs (Intel Xeon).", "Together these used 5.9 vCPU-hours."]}}